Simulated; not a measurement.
{"series": "Capture at the (+5/+4) level of interstitials in wurtzite GaN", "what_changes": "the atom that is put in", "about": "These values are gathered from the members' own records, and the series may have further members that aren't given here. A pair of members is compared in the methods that have both. The methods disagree on it if two put it in opposite orders, each by more than any stated margin, and it's otherwise too close to tell if one is within that margin. Signs are counted likewise. A percentage is null where the mean size is within the margin. Agreement between methods doesn't show that they're right.", "quantities": [{"quantity": "the level above the valence band, in eV", "methods_and_checks": ["DFT, in supercells of 120 to 224 sites, with the screened hybrid HSE06, r²SCAN with 1/ε∞ of exact exchange (DD-r²SCAN), the middle-range hybrid HISS and plain r²SCAN. Each has its own band edges and its own curves, along the line between the two charges' minima. A small v is a vacancy. HSE06's levels passed their lab check, missing 55 measured ones, mostly in Si, Ge and GaN, by 0.13 eV on average (10% of the gap), while HISS's and r²SCAN's failed it. HSE06's differences within a host missed by 0.14 eV, nearly their own mean size, its only three in oxides were about 0.4 eV too shallow, and no gate oxide or silicon nitride was checked."], "members": [{"member": "Ta_i", "note": "Its own record has further notes. The search for starts, in HSE06 or r²SCAN, met a state well under its own lowest Ta_i(+5), at this charge or another, in which the host had rearranged further or another defect had formed. That state wasn't taken as a start.", "HSE06": 0.68, "DD-r²SCAN": 0.83, "HISS": 0.97, "r²SCAN": 0.16}, {"member": "W_i", "note": "Its own record has further notes. It's outside the gap in r²SCAN.", "HSE06": 0.34, "DD-r²SCAN": 0.57, "HISS": 0.69, "r²SCAN": -0.13}], "agreement": {"margin": 0.03, "all methods": {"on_each_member's_sign": {"agree": 1, "disagree": 1}, "on_each_pair's_order": {"agree": 1, "disagree": 0}}, "DD-r²SCAN against HSE06": {"on_each_member's_sign": {"agree": 2, "disagree": 0}, "on_each_pair's_order": {"agree": 1, "disagree": 0}, "mean_difference": 0.19, "mean_absolute_difference_as_percent_of_the_mean_size": 37.3, "mean_absolute_difference_in_changes_between_members_as_percent_of_their_mean_size": 23.5}, "HISS against HSE06": {"on_each_member's_sign": {"agree": 2, "disagree": 0}, "on_each_pair's_order": {"agree": 1, "disagree": 0}, "mean_difference": 0.32, "mean_absolute_difference_as_percent_of_the_mean_size": 62.7, "mean_absolute_difference_in_changes_between_members_as_percent_of_their_mean_size": 17.6}, "r²SCAN against HSE06": {"on_each_member's_sign": {"agree": 1, "disagree": 1}, "on_each_pair's_order": {"agree": 1, "disagree": 0}, "mean_difference": -0.495, "mean_absolute_difference_as_percent_of_the_mean_size": 97.1, "mean_absolute_difference_in_changes_between_members_as_percent_of_their_mean_size": 14.7}}}, {"quantity": "the mean of the two charges' relaxation energies, in eV", "methods_and_checks": ["DFT, in supercells of 120 to 224 sites, with the screened hybrid HSE06, r²SCAN with 1/ε∞ of exact exchange (DD-r²SCAN), the middle-range hybrid HISS and plain r²SCAN. Each has its own band edges and its own curves, along the line between the two charges' minima. A small v is a vacancy. These missed their lab check: 20 in HSE06, mostly in GaN, were too large by 0.17 eV on average (53% of their mean), as an offset and not a factor, though changes within a host were good to 28%."], "members": [{"member": "Ta_i", "note": "Its own record has further notes.", "HSE06": 0.74, "DD-r²SCAN": 0.78, "HISS": 0.8, "r²SCAN": 0.72}, {"member": "W_i", "note": "Its own record has further notes.", "HSE06": 0.67, "DD-r²SCAN": 0.69, "HISS": 0.73, "r²SCAN": 0.64}], "agreement": {"margin": 0.03, "all methods": {"on_each_member's_sign": {"agree": 2, "disagree": 0}, "on_each_pair's_order": {"agree": 1, "disagree": 0}}, "DD-r²SCAN against HSE06": {"on_each_member's_sign": {"agree": 2, "disagree": 0}, "on_each_pair's_order": {"agree": 1, "disagree": 0}, "mean_difference": 0.03, "mean_absolute_difference_as_percent_of_the_mean_size": 4.3, "mean_absolute_difference_in_changes_between_members_as_percent_of_their_mean_size": 28.6}, "HISS against HSE06": {"on_each_member's_sign": {"agree": 2, "disagree": 0}, "on_each_pair's_order": {"agree": 1, "disagree": 0}, "mean_difference": 0.06, "mean_absolute_difference_as_percent_of_the_mean_size": 8.5, "mean_absolute_difference_in_changes_between_members_as_percent_of_their_mean_size": 0.0}, "r²SCAN against HSE06": {"on_each_member's_sign": {"agree": 2, "disagree": 0}, "on_each_pair's_order": {"agree": 1, "disagree": 0}, "mean_difference": -0.025, "mean_absolute_difference_as_percent_of_the_mean_size": 3.5, "mean_absolute_difference_in_changes_between_members_as_percent_of_their_mean_size": 14.3}}}, {"quantity": "the classical barrier to capturing an electron, in eV, where the level is in the gap and the curves give one under 2.5", "methods_and_checks": ["DFT, in supercells of 120 to 224 sites, with the screened hybrid HSE06, r²SCAN with 1/ε∞ of exact exchange (DD-r²SCAN), the middle-range hybrid HISS and plain r²SCAN. Each has its own band edges and its own curves, along the line between the two charges' minima. A small v is a vacancy. These missed their lab check: half of 16 in HSE06 were 0.12 to 2.3 eV where the measured activation energy is under 0.09, so a high one doesn't show that the real capture is slow."], "members": [{"member": "Ta_i", "note": "Its own record has further notes. HSE06's, DD-r²SCAN's, HISS's and r²SCAN's rest on an extended curve."}, {"member": "W_i", "note": "Its own record has further notes. HSE06's rests on an extended curve."}]}, {"quantity": "the classical barrier to capturing a hole, in eV, where the level is in the gap and the curves give one under 2.5", "methods_and_checks": ["DFT, in supercells of 120 to 224 sites, with the screened hybrid HSE06, r²SCAN with 1/ε∞ of exact exchange (DD-r²SCAN), the middle-range hybrid HISS and plain r²SCAN. Each has its own band edges and its own curves, along the line between the two charges' minima. A small v is a vacancy. These missed their lab check: half of 16 in HSE06 were 0.12 to 2.3 eV where the measured activation energy is under 0.09, so a high one doesn't show that the real capture is slow."], "members": [{"member": "Ta_i", "note": "Its own record has further notes.", "HSE06": 0.0, "DD-r²SCAN": 0.0, "HISS": 0.02}, {"member": "W_i", "note": "Its own record has further notes.", "HSE06": 0.04, "DD-r²SCAN": 0.0, "HISS": 0.0}]}]}